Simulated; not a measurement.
{"formula": "Li2PbNpCl8", "space_group": "P-1", "property": "electric field gradients and quadrupole couplings", "method": {"name": "r²SCAN+U (U = 1 eV on Np)", "program": "dft", "known_error": "In our tests on 74 crystals, none a known magnet or with a U, 83 quadrupole couplings lay typically 10% from the measured ones, but small ones can be far off, and in four salts with nearly degenerate d orbitals Fe's Mössbauer splittings were mostly 1.6 to 3 times too large."}, "notes": ["The gradients are for atoms at rest. Vzz is the tensor's principal value of largest size. A coupling is the size of eQVzz/h, for the isotope's tabulated quadrupole moment Q (Stone, IAEA, INDC(NDS)-0833, 2021). A site's number counts its element's sites in the structure's order.", "Spin–orbit coupling is left out, which can move the gradients at and beside Pb and Np. In our tests it moved some heavy elements' by next to nothing, and Bi's in Bi₂Se₃ by over half.", "We haven't compared a gradient at Pb with measurement, so the known error doesn't cover it.", "The gradients are those of the magnetic state, whose order, uneven filling of the orbitals or slight distortion can give a site a gradient or an asymmetry that the structure's symmetry forbids. Where it makes a site's atoms differ, the largest is given. An NQR line leaves out the hyperfine field of that order, which would split it.", "The remaining notes are on the crystal's structure and ground state.", "The ground state's moments on neptunium are the spins alone, without the orbital moments that spin–orbit coupling brings. The real moments on neptunium, and their order, may be quite different, or they may vanish.", "r²SCAN+U can choose the wrong magnetic order, or give one to a crystal that really has none."], "caution": "Some of these results are doubtful; see the notes after them.", "structure": {"cell": {"a": 6.456, "b": 6.687, "c": 8.524, "alpha": 71.95, "beta": 90.04, "gamma": 79.47}, "sites": [["Li", "2i", 0.4601, 0.3612, 0.1752], ["Pb", "1a", 0, 0, 0], ["Np", "1b", 0, 0, 0.5], ["Cl", "2i", 0.1175, 0.2274, 0.6711], ["Cl", "2i", 0.1146, 0.2467, 0.2132], ["Cl", "2i", 0.369, 0.7544, 0.556], ["Cl", "2i", 0.4056, 0.7331, 0.0524]], "relaxed_in": "r²SCAN+U (U = 1 eV on Np)", "starting_structure": "a calculated one from the Alexandria database"}, "values": {"sites": {"Li": {"Vzz_1e21_V_per_m2": 0.084, "asymmetry": 0.18, "isotope": "7Li", "quadrupole_coupling_size_MHz": 0.081, "highest_NQR_line_MHz": 0.041}, "Pb": {"Vzz_1e21_V_per_m2": -20.2, "asymmetry": 0.86}, "Np": {"Vzz_1e21_V_per_m2": null}, "Cl1": {"Vzz_1e21_V_per_m2": -6.16, "asymmetry": 0.62, "Vzz_axis": "at 89° to its shortest bond (to Np)", "isotope": "35Cl", "quadrupole_coupling_size_MHz": 12.2, "highest_NQR_line_MHz": 6.46}, "Cl2": {"Vzz_1e21_V_per_m2": -5.71, "asymmetry": 0.34, "Vzz_axis": "at 61° to its shortest bond (to Li)", "isotope": "35Cl", "quadrupole_coupling_size_MHz": 11.3, "highest_NQR_line_MHz": 5.75}, "Cl3": {"Vzz_1e21_V_per_m2": 5.65, "asymmetry": 0.54, "Vzz_axis": "towards a neighbouring Np", "isotope": "35Cl", "quadrupole_coupling_size_MHz": 11.2, "highest_NQR_line_MHz": 5.84}, "Cl4": {"Vzz_1e21_V_per_m2": 5.12, "asymmetry": 0.35, "Vzz_axis": "at 53° to its shortest bond (to Li)", "isotope": "35Cl", "quadrupole_coupling_size_MHz": 10.1, "highest_NQR_line_MHz": 5.17}}}, "ground_state": {"method": "r²SCAN+U", "program": "dft", "energy_above_hull_meV_per_atom": 28, "magnetic_order": "ferromagnetic", "kind_of_order_is_decided_in_this_method": false}, "notes_on_the_results": {"notes": ["In 10²¹ V/m², Vzz comes out as +18.6 (asymmetry 0.26) at Np. That isn't given as a value, since the f shell may be partly filled, and this calculation can't be relied on for which of its orbitals are filled.", "By Löwdin's projections, Cl1's p orbital along the axis of Vzz holds 1.86 electrons, and the two across it 1.74 each on average; Cl2's p orbital along the axis of Vzz holds 1.89 electrons, and the two across it 1.78 each on average; Cl3's p orbital along the axis of Vzz holds 1.72 electrons, and the two across it 1.85 each on average. These counts move charge from anions to cations, so they compare only between sites with like neighbours, and to about 0.03 electron. In our tests an imbalance of under 0.2 electron followed the gradient poorly.", "Where the asymmetry is near 1, Vzz's sign and axis say little.", "The remaining notes are on the crystal's structure and ground state.", "The magnetic order is undecided, since the lowest states are too close to rank with confidence.", "The electrons with a U may settle in several states, and this is the lowest that a search found in this cell."]}, "run_times": {"this_property": ["r²SCAN+U single point with electric field gradients (12 atoms, 120 k-points, spin-polarised): 23 s on 16 vCPUs (AMD EPYC).", "r²SCAN+U single point (12 atoms, 120 k-points, spin-polarised): 68 s on 16 vCPUs (Intel Xeon).", "Together these used 24 vCPU-minutes."]}}